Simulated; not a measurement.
{"formula": "ZrV2Ga2", "space_group": "I4/mmm", "property": "electric field gradients and quadrupole couplings", "method": {"name": "r²SCAN", "program": "dft", "known_error": "In our tests on 74 crystals, none a known magnet or with a U, 83 quadrupole couplings lay typically 10% from the measured ones, but small ones can be far off, and in four salts with nearly degenerate d orbitals Fe's Mössbauer splittings were mostly 1.6 to 3 times too large."}, "notes": ["The gradients are for atoms at rest. Vzz is the tensor's principal value of largest size. A coupling is the size of eQVzz/h, for the isotope's tabulated quadrupole moment Q (Stone, IAEA, INDC(NDS)-0833, 2021).", "The gradients are those of the magnetic state, whose order, uneven filling of the orbitals or slight distortion can give a site a gradient or an asymmetry that the structure's symmetry forbids. Where it makes a site's atoms differ, the largest is given. An NQR line leaves out the hyperfine field of that order, which would split it."], "caution": "Some of these results are doubtful; see the notes after them.", "structure": {"cell": {"a": 3.705, "c": 11.886}, "sites": [["Zr", "2a", 0, 0, 0], ["V", "4d", 0, 0.5, 0.25], ["Ga", "4e", 0, 0, 0.3996]], "relaxed_in": "r²SCAN", "starting_structure": "a calculated one from the Alexandria database"}, "values": {"sites": {"Zr": {"Vzz_1e21_V_per_m2": 1.61, "asymmetry": 0.0, "isotope": "91Zr", "quadrupole_coupling_size_MHz": 6.85, "highest_NQR_line_MHz": 2.05}, "V": {"Vzz_1e21_V_per_m2": -0.53, "asymmetry": 0.0, "isotope": "51V", "quadrupole_coupling_size_MHz": 0.67, "highest_NQR_line_MHz": 0.144}, "Ga": {"Vzz_1e21_V_per_m2": -2.61, "asymmetry": 0.0, "Vzz_axis": "along c (towards a neighbouring Ga)", "isotope": "69Ga", "quadrupole_coupling_size_MHz": 10.8, "highest_NQR_line_MHz": 5.39}}}, "ground_state": {"method": "r²SCAN", "program": "dft", "energy_above_hull_meV_per_atom": 62, "magnetic_order": "antiferromagnetic"}, "notes_on_the_results": {"notes": ["By Löwdin's projections, Ga's p orbital along the axis of Vzz holds 0.89 electrons, and the two across it 0.88 each on average. These counts move charge from anions to cations, so they compare only between sites with like neighbours, and to about 0.03 electron. In our tests an imbalance of under 0.2 electron followed the gradient poorly.", "At Zr and V, a coarser mesh of k-points may change the gradient by up to a quarter, or by 0.04 × 10²¹ V/m² where it is small.", "The remaining notes are on the crystal's structure and ground state.", "Only some starts reach its moments, and DFT often gives such a metal moments that the real one lacks, so this one's may not be real."]}, "run_times": {"this_property": ["r²SCAN single point with electric field gradients (5 atoms, 6,561 k-points, spin-polarised): 80 s on 16 vCPUs (AMD EPYC).", "r²SCAN single point with electric field gradients (5 atoms, 2,304 k-points, spin-polarised): 2.0 min on 4 vCPUs (AMD EPYC).", "r²SCAN single point (5 atoms, 1,125 k-points, spin-polarised): 73 s on 4 vCPUs (AMD EPYC).", "Together these used 34 vCPU-minutes."]}}